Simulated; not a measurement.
{"material": "amorphous Ge₁₅As₁₀Te₄₆Se₂₉", "nominal_atomic_percent": {"As": 10.0, "Ge": 15.0, "Se": 29.0, "Te": 46.0}, "how_its_cells_were_made": "A learned potential (a NEP) cooled 6 melts of about 100 atoms (starting temperature 1200 K) at 0.7 K/ps, under 0.3 GPa, and another, PET-MAD, annealed them. VASP, in r²SCAN+rVV10 without spin, then relaxed each glass's atoms and volume at 0 K. The melts were cooled under a load, which was chosen to bring six trial glasses near their measured densities. So fast a quench leaves more disorder than a real glass has, and the composition may really crystallise or unmix.", "cells": 6, "density": {"method": "The volume that VASP's r²SCAN+rVV10 gave after the learned potential's quench.", "known_error": "It was about 4% under the measured density in 32 chalcogenide glasses and films.", "g_per_cm3": 4.99}, "thermal_conductivity": {"method": "Calculated by the harmonic theory of Allen and Feldman, in r²SCAN+rVV10 without spin, by our plane-wave PAW DFT code. That relaxed each cell's atoms again at its volume, to 0.003 eV/Å, and found its force constants by perturbation theory, at 300 eV and Γ. They were interpolated to 4×4×4 wavevectors, with the long-ranged forces of the Born charges. Those forces are left out in cells 1, 2 and 5, and the levels there are smeared by 0.05 eV. A mode's diffusivity sums its couplings to the others by the heat flux, and we gave that sum's delta function a Gaussian's standard deviation of 0.31 meV, which is four spacings of the lower half of the modes. The modes have Bose–Einstein statistics, and the structure is frozen at every temperature. Anharmonicity, the long free paths of sound waves, any electrons' heat and a film's interfaces are left out.", "known_error": "It usually reads low, and it failed its check on changes. For about 35 chalcogenide glasses and films at room temperature, it gave a median of about 0.75 of the measured value, and 0.6 to 1.15 for eight in ten. Most bulk selenides read about 0.7, as did Ge₂Sb₂Te₅, the best-measured film, while one laboratory's films and two Te-rich glasses mostly read high. It followed the changes among bulk Ge–Ga–Se glasses, but among like tellurides it did worse than assuming none. Other temperatures are unchecked, and many such glasses soften or crystallise below 600 K.", "numerical_tests": "In tests on about ten chalcogenide cells, another k-point moved the value at 300 K by up to 4%, and the recommended 500 eV by about 1% at most. Leaving out the Born charges' forces lowered it by 2 to 6%. VASP's force constants, with our own sum, gave 7% more in one cell. Twice the atoms moved GeSe₂'s by −1 ± 3%.", "cautions": ["Some of these results are doubtful; see the notes after them."], "at_300_k_w_per_m_k": 0.125, "its_standard_error_over_the_cells": 0.002, "by_cell_at_300_k_w_per_m_k": {"1": 0.128, "2": 0.122, "3": 0.12, "4": 0.125, "5": 0.131, "6": 0.123}, "thermal_diffusivity_at_300_k_mm2_per_s": 0.104, "by_temperature_w_per_m_k": {"100 K": 0.117, "150 K": 0.121, "200 K": 0.123, "250 K": 0.124, "300 K": 0.125, "400 K": 0.125, "500 K": 0.125, "600 K": 0.125}, "notes_on_the_results": {"cautions": ["In cell 4, some interpolated modes away from Γ are imaginary, and are left out.", "Cell 1: Its response to a field was very uneven, or off by over 10% by the program's estimate, so it was run again without the field."]}}, "minimum_thermal_conductivity": {"method": "Cahill and Pohl's formula, for comparison, with the speeds of sound from Voigt's averages of VASP's r²SCAN+rVV10 elastic constants. For those a learned potential proposed how the ions follow a strain.", "known_error": "It reads high. For about 35 chalcogenides, the value at 300 K was a median 1.3 times the measured one, and 1.1 to 2.1 for eight in ten. Such cells' Young's moduli average about 14% under the measured ones, so the speeds are probably a little low.", "longitudinal_and_transverse_speeds_km_per_s": [2.14, 1.15], "at_300_k_w_per_m_k": 0.24, "at_high_temperature_w_per_m_k": 0.24}, "thermodynamics": {"method": "Our harmonic sums over the same r²SCAN+rVV10 modes of our DFT code, at constant volume.", "known_error": "They weren't checked against measurements. They leave out anharmonicity, expansion, the glass transition and the configurational entropy.", "heat_capacity_j_per_g_k": {"100 K": 0.188, "150 K": 0.216, "200 K": 0.229, "250 K": 0.236, "300 K": 0.24, "400 K": 0.244, "500 K": 0.246, "600 K": 0.247}, "vibrational_entropy_at_300_k_j_per_k_and_mole_of_atoms": 45.4, "zero_point_energy_mev_per_atom": 22.7}, "vibrations": {"method": "Our sums over the same harmonic r²SCAN+rVV10 modes and Allen–Feldman diffusivities of our DFT code, with the cells pooled. A participation ratio is 1 where all atoms share a mode's energy equally.", "known_error": "They weren't checked against measurements. In four cells of various glasses, VASP's wavenumbers agreed within about 5 cm⁻¹ (root mean square). So small a cell describes the lowest band poorly, and overstates a localised mode's participation ratio.", "columns": ["per cent of the modes", "their mean diffusivity in mm²/s", "per cent of the conductivity at 300 K", "their mean participation ratio at Γ", "per cent of the infrared intensity at Γ, by the Born charges of cells 3, 4 and 6"], "by_wavenumber_per_cm": {"0 to 20": [3.5, 0.415, 14.3, 0.35, 0.5], "20 to 40": [11.1, 0.252, 27.8, 0.43, 2.3], "40 to 60": [13.6, 0.179, 24.1, 0.44, 4.2], "60 to 80": [13.9, 0.128, 17.6, 0.43, 6.2], "80 to 100": [10.7, 0.083, 8.7, 0.35, 7.0], "100 to 120": [6.0, 0.044, 2.6, 0.24, 6.4], "120 to 140": [4.0, 0.021, 0.8, 0.13, 4.9], "140 to 160": [4.9, 0.015, 0.7, 0.1, 6.2], "160 to 180": [6.5, 0.013, 0.8, 0.1, 5.1], "180 to 200": [4.7, 0.009, 0.4, 0.07, 4.8], "200 to 220": [4.1, 0.008, 0.3, 0.06, 10.2], "220 to 240": [4.6, 0.01, 0.4, 0.07, 10.9], "240 to 260": [4.9, 0.016, 0.7, 0.1, 14.3], "260 to 280": [4.0, 0.013, 0.5, 0.09, 8.5], "280 to 300": [3.1, 0.01, 0.3, 0.07, 6.5], "300 to 320": [0.7, 0.004, 0.0, 0.06, 1.7]}}, "dielectric_response": {"method": "Perturbation theory in r²SCAN+rVV10 by our DFT code, on one shifted k-point, with the ions' part from the harmonic modes at Γ. One soft mode can dominate that part in a cell, so these are medians over cells 3, 4 and 6.", "known_error": "These weren't checked against measurements, and defect levels in a quenched cell's gap can inflate them. In 99 chalcogenide cells the electronic constant was a median 6% above that of a method in VASP, and the static one 9%. In cells 3, 4 and 6, the program warned that the k-points may be too few for this response.", "electronic_dielectric_constant": 11.1, "static_dielectric_constant": 18.8, "mean_born_charges_e": {"As": 1.33, "Ge": 2.4, "Se": -1.44, "Te": -0.18}}, "run_times": ["r²SCAN+rVV10 relaxation, perturbation theory with a field and Allen–Feldman sums in our DFT code, 4 runs (100 atoms): 3,100 to 4,223 s each on 16 vCPUs (AMD EPYC, Intel Xeon).", "r²SCAN+rVV10 relaxation, perturbation theory and Allen–Feldman sums in our DFT code, 3 runs (100 atoms): 2,725 to 3,113 s each on 16 vCPUs (AMD EPYC)."]}